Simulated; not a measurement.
{"formula": "V6WMo2", "space_group": "Fmmm", "property": "Bader charges", "method": {"name": "r²SCAN, with Bader's analysis of the density", "program": "our DFT code", "known_error": "In our tests on over 100 crystals, our DFT code's and VASP's mean charges of an element differed by 0.01 e in the median, and by about 0.3 e at most, in perchlorates, where our DFT code's match a calculation with all the electrons."}, "notes": ["Sites are numbered by element in the order of the structure's list, and are given only where an element's atoms differ by 0.05 e or more.", "A Bader charge is not an oxidation state: in a salt it's usually smaller, and in an alloy it also counts how the atoms share the space.", "Our own script averages the atoms' charges, and gives any maximum of the density on a bond between two like atoms of a non-metal or metalloid to those atoms.", "Electrons between the atoms, as in an electride, count as an atom's unless the density has a maximum there.", "The values leave out spin–orbit coupling."], "values": {"mean_charges_e": {"V": 0.27, "W": -0.61, "Mo": -0.51}, "charges_of_unlike_sites_e": {"V1": 0.24, "V2": 0.26, "V3": 0.32}, "mean_basin_volumes_Å3": {"V": 12.4, "W": 18.0, "Mo": 17.1}}, "structure": {"cell": {"a": 3.053, "b": 4.408, "c": 37.64}, "sites": [["V", "8i", 0, 0, 0.1104], ["V", "8i", 0, 0, 0.2235], ["V", "8i", 0, 0, 0.4426], ["W", "4a", 0, 0, 0], ["Mo", "8i", 0, 0, 0.3331]], "relaxed_in": "r²SCAN", "starting_structure": "a calculated one from the Alexandria database"}, "ground_state": {"method": "r²SCAN", "program": "our DFT code", "energy_above_hull_meV_per_atom": 30, "magnetic_order": "none"}, "run_times": {"this_property": ["Our DFT code, r²SCAN single point with Bader charges (9 atoms, 704 k-points): 49 s on 4 vCPUs (AMD EPYC)."]}}